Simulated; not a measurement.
{"formula": "NaGe3P3", "space_group": "Pmc2_1", "property": "Seebeck coefficient against doping and temperature", "of": {"carriers": "holes"}, "method": {"name": "Boltzmann equation at a constant relaxation time, on HSE06's bands with spin–orbit coupling, as our own script fitted them to its levels and r²SCAN's", "program": "The DFT code and BoltzTraP2 26.3.1", "known_error": "In our only tests with gaps over 1 eV in r²SCAN, on three oxides and TiCoSb, whose gaps reach 2.2 eV, it fell short of all 14 measured coefficients, typically by a third. Our checks add no k-points between the lines that a note describes, so a value can occasionally be off by several times what they show, above all where many bands cross near an edge, as in a supercell."}, "notes": ["Each mass is that of one parabolic band with as many holes and the same conductivity or Seebeck coefficient.", "The values without an axis are for grains of all orientations side by side.", "While one sign of carrier conducts, the coefficient depends on how the relaxation time changes with energy, and not on its length. The second set of values has scattering in proportion to the density of states, which in doped crystals missed measurements by more, nearly always falling short, and sometimes had the wrong sign.", "The highest power factor is sought among the dopings of 10¹⁷ to 10²¹ per cm³ that give the coefficient the carriers' own sign, and leave the Fermi level within 0.5 eV of the gap.", "Doping only moves the Fermi level in the static crystal's bands, which is crude at 10²¹ per cm³. Phonon drag and polarons are left out, and whether the crystal can be so doped or so heated isn't calculated.", "The remaining notes are on the crystal's structure and ground state.", "The gap in r²SCAN is typically 20 to 30% too narrow, by our tests."], "structure": {"cell": {"a": 3.63, "b": 8.412, "c": 10.444}, "sites": [["Na", "2a", 0, 0.1345, 0], ["Ge", "2a", 0, 0.2053, 0.2854], ["Ge", "2a", 0, 0.502, 0.8508], ["Ge", "2b", 0.5, 0.317, 0.5853], ["P", "2a", 0, 0.2725, 0.7209], ["P", "2b", 0.5, 0.129, 0.4226], ["P", "2b", 0.5, 0.434, 0.9875]], "relaxed_in": "r²SCAN", "starting_structure": "a measured one from the Crystallography Open Database"}, "values": {"net_doping_per_cm3": [1e+18, 1e+19, 1e+20, 1e+21], "seebeck_coefficient_microvolt_per_K": {"300 K": [586, 388, 197, 49], "600 K": [664, 466, 270, 87], "900 K": [704, 505, 308, 117]}, "seebeck_coefficient_with_scattering_by_density_of_states_microvolt_per_K": {"300 K": [538, 341, 151, 35], "600 K": [620, 422, 228, 66], "900 K": [668, 470, 274, 96]}, "seebeck_coefficient_by_axis_microvolt_per_K": {"a": {"300 K": [601, 403, 214, 69], "600 K": [691, 493, 297, 116], "900 K": [735, 537, 339, 148]}, "b": {"300 K": [582, 385, 194, 42], "600 K": [656, 458, 261, 70], "900 K": [689, 490, 292, 94]}, "c": {"300 K": [583, 385, 192, 41], "600 K": [655, 457, 261, 78], "900 K": [694, 495, 298, 107]}}, "conductivity_over_relaxation_time_1e18_per_ohm_m_s": {"300 K": [0.03, 0.3, 3.0, 23], "600 K": [0.026, 0.26, 2.5, 20], "900 K": [0.022, 0.22, 2.1, 18]}, "conductivity_over_relaxation_time_by_axis_1e18_per_ohm_m_s": {"a": {"300 K": [0.018, 0.18, 1.8, 19], "600 K": [0.018, 0.18, 1.8, 18], "900 K": [0.018, 0.18, 1.8, 17]}, "b": {"300 K": [0.025, 0.25, 2.4, 18], "600 K": [0.02, 0.2, 2.0, 15], "900 K": [0.016, 0.16, 1.6, 12]}, "c": {"300 K": [0.048, 0.48, 4.7, 32], "600 K": [0.039, 0.39, 3.8, 27], "900 K": [0.032, 0.31, 3.1, 24]}}, "undoped_seebeck_coefficient_microvolt_per_K": {"900 K": -448}, "undoped_seebeck_coefficient_with_scattering_by_density_of_states_microvolt_per_K": {"900 K": -931}, "undoped_seebeck_coefficient_by_axis_microvolt_per_K": {"a": {"900 K": -677}, "b": {"900 K": -408}, "c": {"900 K": -258}}, "undoped_conductivity_over_relaxation_time_1e18_per_ohm_m_s": {"900 K": 0.0001}, "undoped_conductivity_over_relaxation_time_by_axis_1e18_per_ohm_m_s": {"a": {"900 K": 0.00011}, "b": {"900 K": 7.4e-05}, "c": {"900 K": 0.00012}}, "undoped_carriers_of_each_sign_per_cm3": {"900 K": 1400000000000000.0}, "fermi_level_below_the_valence_band_top_eV": {"300 K": [-0.11, -0.05, 0.02, 0.15], "600 K": [-0.28, -0.16, -0.04, 0.14], "900 K": [-0.47, -0.29, -0.11, 0.12]}, "conductivity_mass_in_electron_masses": {"300 K": [0.93, 0.93, 0.95, 1.2], "600 K": [1.1, 1.1, 1.1, 1.4], "900 K": [1.3, 1.3, 1.3, 1.6]}, "seebeck_mass_in_electron_masses": {"300 K": [2.1, 2.0, 2.0, 1.6], "600 K": [1.9, 1.9, 1.9, 1.5], "900 K": [1.7, 1.7, 1.7, 1.5]}, "highest_power_factor_over_relaxation_time_1e10_W_per_m_K2_s": {"300 K": 12, "600 K": 23, "900 K": 29}, "doping_at_that_power_factor_per_cm3": {"300 K": 2e+20, "600 K": 3e+20, "900 K": 4e+20}, "seebeck_coefficient_at_that_power_factor_microvolt_per_K": {"300 K": 149, "600 K": 175, "900 K": 182}, "gap_of_these_bands_eV": 1.8}, "ground_state": {"method": "r²SCAN", "program": "dft", "energy_above_hull_meV_per_atom": 0, "magnetic_order": "none"}, "notes_on_the_results": {"notes": ["The bands are r²SCAN's, corrected by a fit to HSE06's own levels at 38 k-points. Near the edges the fit misses a point that is left out of it by about 3 meV, on average.", "The bands have a gap of 1.80 eV, against a gap of 1.39 eV in r²SCAN with spin–orbit coupling.", "Within 0.3 eV of their top, the valence bands have maxima at the zone-boundary point k = (0, 0, 0.5) (one valley, shared by 2 bands) and at the zone-boundary point k = (0, 0.5, 0) (one valley, 0.01 eV lower). Here k is in the reciprocal axes of the conventional cell. Valleys with a barrier of under 15 meV between them count as one. Where two bands cross, the interpolation can make the crossing look like a valley.", "The sums count the calculated bands' states within 1.2 eV of the band edges, with BoltzTraP2's limit on the Fermi function's argument (fd._FD_XMAX) set to 60. For the second set, our script finds the mean squared velocity at each energy in bins of 0.005 meV, on up to eight randomly shifted k-meshes.", "BoltzTraP2 interpolated the bands from 555 k-points that symmetry leaves distinct, and misses further points near the edges by about 1 meV. The crystal's lattice planes lie up to 10.4 Å apart, so each k-point near a band edge was put on a line of 12 across the zone, at right angles to those planes. As a check, the sums were repeated with lines of half as many, and with a Fourier series that is smoother from one line to the next, each time with other random shifts. That changes the given tables of Seebeck coefficients and conductivities by 2% or less, with a coefficient's size taken as at least 86 μV/K and at most 500.", "The undoped values hang on the gap, and the coefficient above all on the assumption that electrons and holes have the same relaxation time. At 900 K they hold only for a perfect crystal, since a real one's defects can outnumber so few carriers. At 300 and 600 K so few carriers cross the gap that they aren't given."]}, "run_times": {"this_property": ["r²SCAN+SOC single point with band energies, 6 runs (14 atoms, 32 k-points): from 9 s (bands at 8 k-points) to 60 s (bands at 62 k-points) on 16 vCPUs, summing to 3.0 min.", "Gaussian-process model of a hybrid's correction to the bands, 3 runs: 1 to 2 s each on 4 vCPUs (AMD EPYC), summing to 4 s.", "HSE06+SOC single point with band energies, 2 runs (14 atoms, 12 k-points, light settings): 4.8 min (bands at 12 k-points) and 5.3 min (bands at 18 k-points) on 16 vCPUs (Intel Xeon).", "r²SCAN+SOC single point with band energies, 3 runs (14 atoms, 32 k-points): from 86 s (bands at 108 k-points) to 2.4 min (bands at 109 k-points) on 16 vCPUs (Intel Xeon), summing to 6.1 min.", "BoltzTraP2, band interpolation and Boltzmann transport, 3 runs (14 atoms, 26 bands): from 21 s (555 irreducible k-points) to 22 s (468 irreducible k-points) on 4 vCPUs (AMD EPYC), summing to 64 s.", "BoltzTraP2, band interpolation and search for valleys (14 atoms, 26 bands, 236 irreducible k-points): 3 s on 4 vCPUs (AMD EPYC).", "Together these used 5.2 vCPU-hours."]}}